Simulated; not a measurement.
{"formula": "DyPtSb", "space_group": "F-43m", "property": "surface energy and band edges", "of": {"face": "(3 1 1)", "terminations": ["Pt, with Sb at 0.49 Å beneath it as cut", "Dy, with Sb at 0.99 Å beneath it as cut"]}, "method": {"name": "r²SCAN on a slab, with HSE06 for the band edges that are marked so", "program": "our DFT code", "known_error": "In our tests on ten faces, ionisation energies were on average 0.4 eV off in HSE06 and 0.8 in r²SCAN, and up to 1.1 and 1.7 too low (MgO), and seven faces' affinities 0.3 and 0.4 eV off on average, and up to 0.9 and 1.2; the surface energy is untested."}, "notes": ["The band edges given are the crystal's own.", "The surface stress is rough: in our test on one face of a metal, it went from 0.8 to 1.9 N/m with the mesh and the thickness.", "The cut breaks 14.0 Dy–Sb (3.28 Å), 8.4 Dy–Pt (2.84 Å) and 8.4 Pt–Sb (2.84 Å) bonds per nm², for the two new faces together.", "The slab's two sides differ, so its energy and stress are their means, and any pair of numbers is in the order of the terminations.", "The band edges leave out the 4f levels of Dy, which may really lie in the gap and set the ionisation energy or the affinity.", "The slab is bare and stoichiometric. A learned potential (PET-OMat) chose its cut and starting positions, from which r²SCAN relaxed it, with its middle held. A reconstruction may have been missed.", "The remaining notes are on the crystal's structure and ground state.", "Dy is calculated as trivalent, with its 4f electrons held in the core, so their moment and levels are left out. Its PAW file is pslibrary's, regenerated with an added f projector that was set by agreement with VASP.", "The ground state's band edges weren't searched for again with spin–orbit coupling, so its gap with that may be too wide. The ground state's two gaps alone don't show whether spin–orbit coupling has inverted the bands.", "With spin–orbit coupling a gap in r²SCAN is usually too narrow, unless the bands are inverted, so it needn't be nearer the real one than the gap without.", "The ground state's values with spin–orbit coupling are our DFT code's without it, plus the changes that VASP finds in r²SCAN, since our DFT code can't add it with our PAW files that hold 4f electrons in the core."], "caution": "Some of these results are doubtful; see the notes after them.", "values": {"mean_surface_energy_J_per_m2": 1.49, "ionisation_energy_eV": [4.49, 2.78], "electron_affinity_eV": [4.05, 2.35], "ionisation_energy_hse06_eV": [4.48, 2.9], "electron_affinity_hse06_eV": [3.71, 2.13], "work_function_eV": [4.53, 2.83], "mean_tensile_surface_stress_averaged_over_directions_N_per_m": 0.5, "outer_atoms_move_out_from_slab_middle_A": [{"Pt": -0.36}, {"Dy": -0.3}]}, "structure": {"cell": {"a": 6.568}, "sites": [["Dy", "4a", 0, 0, 0], ["Pt", "4c", 0.25, 0.25, 0.25], ["Sb", "4b", 0.5, 0.5, 0.5]], "relaxed_in": "r²SCAN", "starting_structure": "a calculated one from the Materials Project", "slab": {"atoms": 33, "thickness_A": 21.8, "surface_cell": {"a": 4.64, "b": 8.04, "gamma": 106.8}}}, "ground_state": {"method": "r²SCAN", "program": "our DFT code", "energy_above_hull_meV_per_atom": 0, "magnetic_order_without_4f_moments": "none"}, "notes_on_the_results": {"notes": ["The slab has no gap, because its faces have states of their own or charge passes between them. Moments or a larger reconstruction could open a gap and lower the energy.", "HSE06 was run on a mesh that is coarse for a slab with no gap, so its band edges are less sure.", "The values leave out spin–orbit coupling, which takes the crystal's gap from 0.44 to 0.20 eV, and can move both band edges. If it inverts the bands, the real face may have states that cross the gap.", "Another cut of this face gives 1.43 J/m², as the mean of its two sides.", "Another cut of this face gives 1.5 J/m², as the mean of its two sides.", "The remaining notes are on the crystal's structure and ground state.", "Without spin–orbit coupling, a narrow gap in r²SCAN of a compound of Sb, Te, Hg or Tl can be too wide as well as too narrow."]}, "run_times": {"this_property": ["The learned potential PET-OMat, first guess at the structure, which DFT may not use (3 atoms): 8 s on 4 vCPUs (AMD EPYC).", "The learned potential PET-OMat, screening and relaxations of candidate slabs, 4 runs (at most 128 atoms): from 21 s (1 face) to 74 s (8 faces) on 16 vCPUs (AMD EPYC), summing to 2.7 min.", "Our DFT code, r²SCAN relaxation in a fixed cell, 17 runs (cell with vacuum): from 15 s (15 atoms, 25 k-points, 6 steps) to 4.2 min (66 atoms, 20 k-points, 4 steps) on 16 vCPUs (AMD EPYC), summing to 24 min.", "Our DFT code, r²SCAN single point, 22 runs: from 24 s (18 atoms, 144 k-points, cell with vacuum) to 7.3 min (66 atoms, 42 k-points, cell with vacuum) on 16 vCPUs (AMD EPYC), summing to 52 min.", "Our DFT code, r²SCAN single point, 16 runs: from 14 s (3 atoms, 441 k-points) to 91 s (3 atoms, 3,024 k-points) on 4 vCPUs (AMD EPYC), summing to 13 min.", "Our DFT code, r²SCAN single point with band energies, 4 runs (cell with vacuum): from 33 s (21 atoms, 49 k-points, bands at 28 k-points) to 6.4 min (66 atoms, 42 k-points, bands at 17 k-points) on 16 vCPUs (AMD EPYC), summing to 10 min.", "Our DFT code, r²SCAN single point with band energies, 2 runs (3 atoms, bands at 1 k-point): 5 s (6×6×6 k-mesh) and 5 s (7×7×7 k-mesh) on 4 vCPUs (AMD EPYC).", "Our DFT code, HSE06 single point, 5 runs: from 10 s (3 atoms, 6×6×6 k-mesh) to 84 min (30 atoms, 16 k-points, cell with vacuum) on 16 vCPUs (AMD EPYC), summing to 2.4 h.", "Our DFT code, HSE06 single point, 2 runs (48 atoms, 9 k-points, cell with vacuum): 56 to 73 min each on 32 vCPUs (AMD EPYC).", "Together these used 131 vCPU-hours.", "These runs were for 7 cuts of its faces together."]}}